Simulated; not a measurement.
{"formula": "C10H10Cl2N2O", "space_group": "P-1", "property": "spin–orbit splittings at the band edges", "method": {"name": "r²SCAN with spin–orbit coupling", "program": "dft", "known_error": "In our tests on 11 semiconductors with no atom heavier than tellurium, r²SCAN's split-off energies were typically 5% under the measured ones (in Carrier and Wei, arXiv:cond-mat/0403409), while its gaps are usually too narrow, and its spin splittings have had only one test against measurement (Sakano et al., arXiv:1205.3005)."}, "notes": ["The bands, and so the gap, were made self-consistent with spin–orbit coupling, with no atom moved.", "The crystal has an inversion, which with time reversal keeps every level twofold, so no band's spins are split.", "Coordinates of k are in the reciprocal axes of the conventional cell.", "The remaining notes are on the crystal's structure and ground state.", "In a crystal of molecules, the gap in r²SCAN+rVV10 was typically 35 to 45% narrower than by G₀W₀ in our tests."], "values": {"r²SCAN_gap_without_the_coupling_eV": 3.87, "r²SCAN_gap_with_the_coupling_eV": 3.87, "valence_top_at": "zone-boundary point k = (0.5, 0, 0)", "conduction_bottom_at": "zone-boundary point k = (0.5, 0, 0.5)", "valence_spin_splitting_meV": 0, "valence_spin_splitting_coefficient_α_eV_Å": 0, "conduction_spin_splitting_meV": 0, "conduction_spin_splitting_coefficient_α_eV_Å": 0}, "structure": {"cell": {"a": 7.278, "b": 8.115, "c": 9.701, "alpha": 71.14, "beta": 79.95, "gamma": 87.8}, "sites": [["C", "2i", 0.0613, 0.2741, 0.4677], ["C", "2i", 0.1204, 0.8136, 0.5168], ["C", "2i", 0.1364, 0.4022, 0.3202], ["C", "2i", 0.1756, 0.0711, 0.0785], ["C", "2i", 0.2068, 0.8967, 0.0955], ["C", "2i", 0.2382, 0.1944, 0.9425], ["C", "2i", 0.2988, 0.8456, 0.9784], ["C", "2i", 0.3259, 0.1484, 0.8211], ["C", "2i", 0.3555, 0.9718, 0.8427], ["C", "2i", 0.4012, 0.2873, 0.6791], ["H", "2i", 0.0605, 0.3909, 0.2366], ["H", "2i", 0.1106, 0.8897, 0.5926], ["H", "2i", 0.1036, 0.1114, 0.1694], ["H", "2i", 0.1198, 0.535, 0.3246], ["H", "2i", 0.1674, 0.8989, 0.4046], ["H", "2i", 0.1595, 0.8001, 0.2016], ["H", "2i", 0.2272, 0.7162, 0.5476], ["H", "2i", 0.2849, 0.3861, 0.285], ["H", "2i", 0.3279, 0.7098, 0.9923], ["H", "2i", 0.3551, 0.426, 0.4739], ["O", "2i", 0.4532, 0.6331, 0.3317], ["N", "2i", 0.1397, 0.2364, 0.5828], ["N", "2i", 0.3047, 0.3232, 0.5668], ["Cl", "2i", 0.2055, 0.4134, 0.9226], ["Cl", "2i", 0.4711, 0.9094, 0.6957]], "relaxed_in": "r²SCAN+rVV10", "starting_structure": "a measured one from the Crystallography Open Database"}, "ground_state": {"method": "r²SCAN+rVV10", "program": "dft", "energy_above_hull_meV_per_atom": 336, "magnetic_order": "none"}, "notes_on_the_results": {"notes": ["Without the coupling, neither edge is a threefold level that lies clear of the other bands, so no split-off energy is given."]}, "run_times": {"this_property": ["r²SCAN single point, 2 runs (50 atoms): 9 s (24 k-points) and 16 s (80 k-points) on 16 vCPUs.", "r²SCAN single point with band energies, 3 runs (50 atoms, 24 k-points): from 11 s (bands at 30 k-points) to 21 s (bands at 108 k-points) on 16 vCPUs (AMD EPYC), summing to 49 s.", "r²SCAN+SOC single point with band energies (50 atoms, 24 k-points, with a search for the band edges over many further k-points): 43 s on 16 vCPUs (Intel Xeon).", "Together these used 31 vCPU-minutes."]}}